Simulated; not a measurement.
{"formula": "AcInPuO6", "space_group": "P-31c", "property": "magnetic ground state among collinear orders", "method": {"name": "r²SCAN+U (U = 1 eV on Pu)", "program": "dft", "known_error": "Our tests don't give its error for the magnetic order of a compound of Np or Pu, and it can choose the wrong order, or give one to a crystal that really has none."}, "notes": ["The moments are spins alone, and a site's is that within a sphere whose radius is about 0.4 of its atom's shortest bond.", "The values with spin–orbit coupling rest on a further run, with no atom moved and the spins started along c. All the others leave it out. A small change in an actinide's spin doesn't show that the coupling matters little.", "The moments on plutonium are the spins alone, without the orbital moment, which opposes the spin and is usually as large or larger. The real moments on plutonium, and their order, may be quite different, or they may vanish.", "With spin–orbit coupling a gap in r²SCAN+U is usually too narrow, so it needn't be nearer the real one than the gap without."], "caution": "Some of these results are doubtful; see the notes after them.", "structure": {"cell": {"a": 5.557, "c": 10.826}, "sites": [["In", "2c", "1/3", "2/3", 0.25], ["Ac", "2b", 0, 0, 0], ["Pu", "2d", "2/3", "1/3", 0.25], ["O", "12i", 0.0147, 0.3695, 0.6424]], "relaxed_in": "r²SCAN+U (U = 1 eV on Pu)", "starting_structure": "a calculated one from the Alexandria database"}, "values": {"magnetic_order": "ferromagnetic", "kind_of_order_is_decided_in_this_method": false, "net_moment_μB_per_formula_unit": 2.0, "magnetisation_T": 0.16, "site_moments_μB": {"Pu": 2.17, "O": -0.09}, "with_spin_orbit": {"sizes_of_spin_moments_μB": {"Pu": 2.01}, "net_spin_moment_μB_per_formula_unit": 1.93}, "without_it_on_the_same_k_points": {"sizes_of_spin_moments_μB": {"Pu": 2.17}, "net_spin_moment_μB_per_formula_unit": 2.0}, "list_of_orders": [{"order": "parallel spins", "energy_meV_per_magnetic_atom": 0}, {"order": "spins opposed in none of the Pu–Pu pairs at 5.56 Å and half at 6.29 Å", "energy_meV_per_magnetic_atom": 0.2}, {"order": "spins opposed in none of the Pu–Pu pairs at 5.56 Å and all at 6.29 Å", "energy_meV_per_magnetic_atom": 0.5}, {"order": "spins opposed in 2/3 of the Pu–Pu pairs at 5.56 Å and 1/3 at 6.29 Å", "energy_meV_per_magnetic_atom": 4.6}]}, "ground_state": {"method": "r²SCAN+U", "program": "dft", "energy_above_hull_meV_per_atom": 108}, "notes_on_the_results": {"notes": ["By their coarse meshes of k-points, the list's energies can be several meV off.", "The magnetic order is undecided, since the lowest states are too close to rank with confidence. One of them has opposed spins and no net moment, and the values are for another.", "This is the lowest state found from seven collinear starts. The list's distances and energies, per Pu, are from rougher runs with fewer k-points, on the structure relaxed from parallel spins. With the full k-points, and relaxed only where that promised a gain, the best other state lies 0.2 meV per Pu higher. In the rougher runs, an opposed order at +0.5 meV per Pu has a gap in r²SCAN+U that is 0.07 eV wider than parallel spins'. The list leaves out further states, from +4.6 up.", "The electrons with a U may settle in several states, and this is the lowest that a search found in this cell."]}}